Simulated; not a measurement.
{"material": "amorphous Si₀.₆Ti₀.₄O₂ on GaN", "family": "amorphous insulators on GaN and silicon carbide", "design": {"channel": "GaN", "host": "Si", "guest": "Ti", "share": 0.4, "nitrogen": 0}, "what": "one periodic stack of amorphous Si₀.₆Ti₀.₄O₂ and GaN(0001), with two interfaces", "formula": "Ga120Ti16H18N120O89Si24", "method": "Quenched from the melt with the learned potential PET-MAD, and partly relaxed in r²SCAN with the channel's inner planes held. The barriers use this stack's line-up, HSE06 edges for the channel, and dielectric-dependent PBE0 edges for the vibrating glass. The channel is two mirrored halves, whose backs are capped with hydrogen and face each other across a gap.", "check_against_measurements": {"summary": "Barriers for holes were compared with 18 photoemission values from three groups, mostly of simple oxides on GaN. A change of insulator within one group's values was 0.63 eV off, against 1.03 eV for predicting no change, but among the metal oxides alone it was hardly better than predicting no change. Barriers for electrons failed the same check (1.6 eV off, no better than no change), and oxynitrides, the interface's own dipole and the other properties are unchecked.", "properties": {"barrier for holes": {"bar": "missed, with an error in a change of 0.63 eV, where 0.5 was allowed and predicting no change gives 1.03", "least_change_taken_as_resolved": "0.65 eV"}}, "failed": {"barrier for electrons": "an error in a change of 1.63 eV, against a bar of 0.50 and 1.60 for predicting no change"}}, "known_limit": "Against 12 measured cases on GaN and SiC, ten of this method's conduction edges were within about 0.8 eV, as often high as low. MgO's was about 3 eV too low, and that of an oxide of Al and Ti 1.5 eV too high. So a change in the barrier for electrons between insulators was no better than predicting none.", "caveats": ["By our own rule, a cell is partly crystallised if its cations' strongest Bragg peak is over half a perfect crystal's. Glassy ones have 0.15 to 0.4 of it, and some lie between.", "The hybrid's gaps of these glasses can miss those of real films by about 2 eV either way. Silica's is 9.9 eV against a measured 8.9 (Afanas'ev and Stesmans, 2000), and MgO's barriers on GaN are 2.3 eV for holes and 0.1 for electrons, against a measured 1.2 and 2.8 (Supardan and colleagues, 2019)."], "against_photoemission": "This very pair wasn't compared. In the check's SiO₂ on GaN, the barrier for holes is within 0.1 eV of the median of 2 series of measurements (whose values span 1.2 eV). This design may miss by another amount.", "quench_ps": 13.8, "partly_crystallised": false, "strongest_bragg_peak_of_the_cations": 0.165, "barriers_ev": {"electrons": 1.938, "holes": 1.974}, "r2scan_gap_at_one_k_point_ev": 2.416, "largest_force_left_ev_angstrom": 0.047, "structure_from_learned_potential": {"lattice_angstrom": [[9.567, 5.524, 0.0], [-9.567, 5.524, 0.0], [0.0, 0.0, 47.845]], "sites_fractional": [["Ga", 0.9987, 0.502, 0.586], ["Ga", 0.1733, 0.8371, 0.5845], ["Ga", 0.0056, 0.0082, 0.589], ["Ga", 0.1693, 0.3381, 0.5871], ["Ga", 0.3343, 0.6665, 0.5831], ["Ga", 0.3327, 0.1695, 0.5838], ["Ga", 0.5091, 0.5135, 0.5872], ["Ga", 0.6701, 0.8402, 0.5865], ["Ga", 0.5, 0.0028, 0.5842], ["Ga", 0.6595, 0.3368, 0.5881], ["Ga", 0.8375, 0.673, 0.5861], ["Ga", 0.8295, 0.1698, 0.5869], ["N", 0.166, 0.6673, 0.5716], ["N", 0.3356, 0.0011, 0.5714], ["N", 0.166, 0.171, 0.5728], ["N", 0.3378, 0.5018, 0.5727], ["N", 0.5048, 0.8379, 0.5721], ["N", 0.4987, 0.3426, 0.5726], ["N", 0.6751, 0.6783, 0.5722], ["N", 0.8374, 0.0055, 0.5741], ["N", 0.6636, 0.1724, 0.5729], ["N", 0.829, 0.5005, 0.5735], ["N", 0.0075, 0.8423, 0.5737], ["N", 0.9986, 0.3346, 0.574], ["Ga", 0.166, 0.6664, 0.5314], ["Ga", 0.3336, 0.9998, 0.5311], ["Ga", 0.1657, 0.1669, 0.5323], ["Ga", 0.3342, 0.4991, 0.5321], ["Ga", 0.5015, 0.8341, 0.5315], ["Ga", 0.5007, 0.3354, 0.5323], ["Ga", 0.6676, 0.6681, 0.5319], ["Ga", 0.8344, 0.0007, 0.5329], ["Ga", 0.6666, 0.1682, 0.5322], ["Ga", 0.8321, 0.4996, 0.5326], ["Ga", 0.0009, 0.8352, 0.5326], ["Ga", 0.9999, 0.3333, 0.5327], ["N", 0.0, 0.5, 0.5188], ["N", 0.1667, 0.8333, 0.5188], ["N", 0.0, 0.0, 0.5188], ["N", 0.1667, 0.3333, 0.5188], ["N", 0.3333, 0.6667, 0.5188], ["N", 0.3333, 0.1667, 0.5188], ["N", 0.5, 0.5, 0.5188], ["N", 0.6667, 0.8333, 0.5188], ["N", 0.5, 0.0, 0.5188], ["N", 0.6667, 0.3333, 0.5188], ["N", 0.8333, 0.6667, 0.5188], ["N", 0.8333, 0.1667, 0.5188], ["Ga", 0.0, 0.5, 0.4779], ["Ga", 0.1667, 0.8333, 0.4779], ["Ga", 0.0, 0.0, 0.4779], ["Ga", 0.1667, 0.3333, 0.4779], ["Ga", 0.3333, 0.6667, 0.4779], ["Ga", 0.3333, 0.1667, 0.4779], ["Ga", 0.5, 0.5, 0.4779], ["Ga", 0.6667, 0.8333, 0.4779], ["Ga", 0.5, 0.0, 0.4779], ["Ga", 0.6667, 0.3333, 0.4779], ["Ga", 0.8333, 0.6667, 0.4779], ["Ga", 0.8333, 0.1667, 0.4779], ["N", 0.1667, 0.6667, 0.4645], ["N", 0.3333, 1.0, 0.4645], ["N", 0.1667, 0.1667, 0.4645], ["N", 0.3333, 0.5, 0.4645], ["N", 0.5, 0.8333, 0.4645], ["N", 0.5, 0.3333, 0.4645], ["N", 0.6667, 0.6667, 0.4645], ["N", 0.8333, 1.0, 0.4645], ["N", 0.6667, 0.1667, 0.4645], ["N", 0.8333, 0.5, 0.4645], ["N", 0.0, 0.8333, 0.4645], ["N", 1.0, 0.3333, 0.4645], ["Ga", 0.1667, 0.6667, 0.4236], ["Ga", 0.3333, 1.0, 0.4236], ["Ga", 0.1667, 0.1667, 0.4236], ["Ga", 0.3333, 0.5, 0.4236], ["Ga", 0.5, 0.8333, 0.4236], ["Ga", 0.5, 0.3333, 0.4236], ["Ga", 0.6667, 0.6667, 0.4236], ["Ga", 0.8333, 1.0, 0.4236], ["Ga", 0.6667, 0.1667, 0.4236], ["Ga", 0.8333, 0.5, 0.4236], ["Ga", 0.0, 0.8333, 0.4236], ["Ga", 1.0, 0.3333, 0.4236], ["N", 0.0, 0.5, 0.4102], ["N", 0.1667, 0.8333, 0.4102], ["N", 0.0, 0.0, 0.4102], ["N", 0.1667, 0.3333, 0.4102], ["N", 0.3333, 0.6667, 0.4102], ["N", 0.3333, 0.1667, 0.4102], ["N", 0.5, 0.5, 0.4102], ["N", 0.6667, 0.8333, 0.4102], ["N", 0.5, 0.0, 0.4102], ["N", 0.6667, 0.3333, 0.4102], ["N", 0.8333, 0.6667, 0.4102], ["N", 0.8333, 0.1667, 0.4102], ["Ga", 0.0, 0.5, 0.3693], ["Ga", 0.1667, 0.8333, 0.3693], ["Ga", 0.0, 0.0, 0.3693], ["Ga", 0.1667, 0.3333, 0.3693], ["Ga", 0.3333, 0.6667, 0.3693], ["Ga", 0.3333, 0.1667, 0.3693], ["Ga", 0.5, 0.5, 0.3693], ["Ga", 0.6667, 0.8333, 0.3693], ["Ga", 0.5, 0.0, 0.3693], ["Ga", 0.6667, 0.3333, 0.3693], ["Ga", 0.8333, 0.6667, 0.3693], ["Ga", 0.8333, 0.1667, 0.3693], ["N", 0.1667, 0.6667, 0.3559], ["N", 0.3333, 1.0, 0.3559], ["N", 0.1667, 0.1667, 0.3559], ["N", 0.3333, 0.5, 0.3559], ["N", 0.5, 0.8333, 0.3559], ["N", 0.5, 0.3333, 0.3559], ["N", 0.6667, 0.6667, 0.3559], ["N", 0.8333, 1.0, 0.3559], ["N", 0.6667, 0.1667, 0.3559], ["N", 0.8333, 0.5, 0.3559], ["N", 0.0, 0.8333, 0.3559], ["N", 1.0, 0.3333, 0.3559], ["H", 0.3333, 1.0, 0.3346], ["H", 0.1667, 0.1667, 0.3346], ["H", 0.3333, 0.5, 0.3346], ["H", 0.5, 0.8333, 0.3346], ["H", 0.6667, 0.6667, 0.3346], ["H", 0.6667, 0.1667, 0.3346], ["H", 0.8333, 0.5, 0.3346], ["H", 0.0, 0.8333, 0.3346], ["H", 1.0, 0.3333, 0.3346], ["Ga", 0.9983, 0.5018, 0.9939], ["Ga", 0.1532, 0.8276, 0.0032], ["Ga", 0.9951, 0.0067, 0.9994], ["Ga", 0.1644, 0.3348, 0.0062], ["Ga", 0.3356, 0.6717, 0.0008], ["Ga", 0.334, 0.1677, 0.9985], ["Ga", 0.497, 0.4949, 0.9996], ["Ga", 0.6701, 0.8372, 0.998], ["Ga", 0.4946, 0.9978, 0.0036], ["Ga", 0.6632, 0.3358, 0.0012], ["Ga", 0.8413, 0.6651, 0.9991], ["Ga", 0.8211, 0.1684, 0.0], ["N", 0.1628, 0.6647, 0.0119], ["N", 0.3222, 0.9957, 0.0133], ["N", 0.1668, 0.1681, 0.0128], ["N", 0.3319, 0.5017, 0.0142], ["N", 0.5035, 0.833, 0.0142], ["N", 0.4944, 0.3318, 0.0149], ["N", 0.669, 0.6648, 0.0107], ["N", 0.83, 0.0063, 0.0136], ["N", 0.6584, 0.1689, 0.0158], ["N", 0.8372, 0.4982, 0.013], ["N", 0.995, 0.8404, 0.0142], ["N", 0.9959, 0.3345, 0.012], ["Ga", 0.1654, 0.6649, 0.0537], ["Ga", 0.3321, 0.0003, 0.0545], ["Ga", 0.167, 0.1652, 0.0544], ["Ga", 0.3348, 0.5012, 0.055], ["Ga", 0.5016, 0.8333, 0.0545], ["Ga", 0.4995, 0.333, 0.0546], ["Ga", 0.6675, 0.6667, 0.053], ["Ga", 0.8325, 0.0008, 0.0539], ["Ga", 0.6662, 0.1677, 0.0553], ["Ga", 0.8344, 0.4996, 0.0536], ["Ga", 0.9986, 0.8343, 0.0548], ["Ga", 0.9974, 0.3338, 0.0539], ["N", 0.0, 0.5, 0.0677], ["N", 0.1667, 0.8333, 0.0677], ["N", 0.0, 0.0, 0.0677], ["N", 0.1667, 0.3333, 0.0677], ["N", 0.3333, 0.6667, 0.0677], ["N", 0.3333, 0.1667, 0.0677], ["N", 0.5, 0.5, 0.0677], ["N", 0.6667, 0.8333, 0.0677], ["N", 0.5, 0.0, 0.0677], ["N", 0.6667, 0.3333, 0.0677], ["N", 0.8333, 0.6667, 0.0677], ["N", 0.8333, 0.1667, 0.0677], ["Ga", 0.0, 0.5, 0.1086], ["Ga", 0.1667, 0.8333, 0.1086], ["Ga", 0.0, 0.0, 0.1086], ["Ga", 0.1667, 0.3333, 0.1086], ["Ga", 0.3333, 0.6667, 0.1086], ["Ga", 0.3333, 0.1667, 0.1086], ["Ga", 0.5, 0.5, 0.1086], ["Ga", 0.6667, 0.8333, 0.1086], ["Ga", 0.5, 0.0, 0.1086], ["Ga", 0.6667, 0.3333, 0.1086], ["Ga", 0.8333, 0.6667, 0.1086], ["Ga", 0.8333, 0.1667, 0.1086], ["N", 0.1667, 0.6667, 0.1219], ["N", 0.3333, 1.0, 0.1219], ["N", 0.1667, 0.1667, 0.1219], ["N", 0.3333, 0.5, 0.1219], ["N", 0.5, 0.8333, 0.1219], ["N", 0.5, 0.3333, 0.1219], ["N", 0.6667, 0.6667, 0.1219], ["N", 0.8333, 1.0, 0.1219], ["N", 0.6667, 0.1667, 0.1219], ["N", 0.8333, 0.5, 0.1219], ["N", 0.0, 0.8333, 0.1219], ["N", 1.0, 0.3333, 0.1219], ["Ga", 0.1667, 0.6667, 0.1629], ["Ga", 0.3333, 1.0, 0.1629], ["Ga", 0.1667, 0.1667, 0.1629], ["Ga", 0.3333, 0.5, 0.1629], ["Ga", 0.5, 0.8333, 0.1629], ["Ga", 0.5, 0.3333, 0.1629], ["Ga", 0.6667, 0.6667, 0.1629], ["Ga", 0.8333, 1.0, 0.1629], ["Ga", 0.6667, 0.1667, 0.1629], ["Ga", 0.8333, 0.5, 0.1629], ["Ga", 0.0, 0.8333, 0.1629], ["Ga", 1.0, 0.3333, 0.1629], ["N", 0.0, 0.5, 0.1762], ["N", 0.1667, 0.8333, 0.1762], ["N", 0.0, 0.0, 0.1762], ["N", 0.1667, 0.3333, 0.1762], ["N", 0.3333, 0.6667, 0.1762], ["N", 0.3333, 0.1667, 0.1762], ["N", 0.5, 0.5, 0.1762], ["N", 0.6667, 0.8333, 0.1762], ["N", 0.5, 0.0, 0.1762], ["N", 0.6667, 0.3333, 0.1762], ["N", 0.8333, 0.6667, 0.1762], ["N", 0.8333, 0.1667, 0.1762], ["Ga", 0.0, 0.5, 0.2171], ["Ga", 0.1667, 0.8333, 0.2171], ["Ga", 0.0, 0.0, 0.2171], ["Ga", 0.1667, 0.3333, 0.2171], ["Ga", 0.3333, 0.6667, 0.2171], ["Ga", 0.3333, 0.1667, 0.2171], ["Ga", 0.5, 0.5, 0.2171], ["Ga", 0.6667, 0.8333, 0.2171], ["Ga", 0.5, 0.0, 0.2171], ["Ga", 0.6667, 0.3333, 0.2171], ["Ga", 0.8333, 0.6667, 0.2171], ["Ga", 0.8333, 0.1667, 0.2171], ["N", 0.1667, 0.6667, 0.2305], ["N", 0.3333, 1.0, 0.2305], ["N", 0.1667, 0.1667, 0.2305], ["N", 0.3333, 0.5, 0.2305], ["N", 0.5, 0.8333, 0.2305], ["N", 0.5, 0.3333, 0.2305], ["N", 0.6667, 0.6667, 0.2305], ["N", 0.8333, 1.0, 0.2305], ["N", 0.6667, 0.1667, 0.2305], ["N", 0.8333, 0.5, 0.2305], ["N", 0.0, 0.8333, 0.2305], ["N", 1.0, 0.3333, 0.2305], ["H", 0.3333, 1.0, 0.2518], ["H", 0.1667, 0.1667, 0.2518], ["H", 0.3333, 0.5, 0.2518], ["H", 0.5, 0.8333, 0.2518], ["H", 0.6667, 0.6667, 0.2518], ["H", 0.6667, 0.1667, 0.2518], ["H", 0.8333, 0.5, 0.2518], ["H", 0.0, 0.8333, 0.2518], ["H", 1.0, 0.3333, 0.2518], ["O", 0.3437, 0.6819, 0.6206], ["O", 0.892, 0.1032, 0.8176], ["O", 0.4033, 0.3701, 0.6447], ["Si", 0.8984, 0.052, 0.7088], ["O", 0.5825, 0.2945, 0.8263], ["O", 0.8971, 0.0394, 0.6747], ["O", 0.6183, 0.2491, 0.7095], ["O", 0.0246, 0.728, 0.7815], ["Ti", 0.1878, 0.788, 0.8847], ["O", 0.3543, 0.101, 0.7198], ["O", 0.6493, 0.3847, 0.9651], ["O", 0.1893, 0.9745, 0.7597], ["Si", 0.8557, 0.1466, 0.7876], ["O", 0.3184, 0.3407, 0.8078], ["Ti", 0.1147, 0.4296, 0.7558], ["O", 0.3586, 0.7933, 0.7686], ["O", 0.2017, 0.821, 0.625], ["O", 0.8692, 0.7859, 0.9326], ["O", 0.5112, 0.9921, 0.8142], ["O", 0.5663, 0.1829, 0.926], ["O", 0.748, 0.206, 0.7898], ["O", 0.7659, 0.6304, 0.8178], ["O", 0.3354, 0.1345, 0.6204], ["O", 0.57, 0.771, 0.7499], ["O", 0.7409, 0.3863, 0.876], ["Ti", 0.511, 0.5474, 0.8869], ["O", 0.9908, 0.6566, 0.6762], ["Si", 0.7946, 0.0894, 0.9043], ["O", 0.7038, 0.0726, 0.8763], ["O", 0.634, 0.0284, 0.6714], ["O", 0.3612, 0.6752, 0.9635], ["Si", 0.3968, 0.4935, 0.7928], ["O", 0.4921, 0.0031, 0.9663], ["O", 0.6507, 0.0214, 0.9243], ["O", 0.3848, 0.8834, 0.8926], ["O", 0.0556, 0.932, 0.6754], ["O", 0.609, 0.3284, 0.6249], ["Ti", 0.2296, 0.2704, 0.7177], ["Si", 0.3371, 0.8062, 0.6358], ["O", 0.4306, 0.6185, 0.8156], ["Si", 0.8115, 0.6918, 0.8493], ["O", 0.9199, 0.6494, 0.864], ["O", 0.4171, 0.6296, 0.8708], ["Si", 0.6536, 0.0085, 0.6389], ["O", 0.2756, 0.7087, 0.8372], ["O", 0.8713, 0.8578, 0.8504], ["O", 0.77, 0.7048, 0.6765], ["Ti", 0.0459, 0.4246, 0.922], ["O", 0.8199, 0.1397, 0.7164], ["Si", 0.3265, 0.1212, 0.7525], ["O", 0.8577, 0.9917, 0.9129], ["O", 0.2215, 0.4526, 0.9221], ["Ti", 0.6528, 0.7123, 0.6501], ["O", 0.4546, 0.1814, 0.6681], ["Si", 0.2656, 0.3213, 0.8402], ["O", 0.9117, 0.2497, 0.9109], ["O", 0.5068, 0.3928, 0.9064], ["Ti", 0.3522, 0.8347, 0.8063], ["Si", 0.855, 0.9171, 0.9427], ["O", 0.3543, 0.6825, 0.7164], ["O", 0.0551, 0.1127, 0.7197], ["Ti", 0.985, 0.0216, 0.832], ["O", 0.2871, 0.5038, 0.7718], ["Si", 0.9536, 0.7034, 0.9351], ["O", 0.416, 0.3444, 0.7032], ["Si", 0.1182, 0.8914, 0.7879], ["O", 0.2417, 0.9072, 0.8083], ["Si", 0.7372, 0.8582, 0.7537], ["O", 0.5733, 0.5953, 0.6225], ["O", 0.941, 0.7009, 0.729], ["Ti", 0.5761, 0.1703, 0.8009], ["Si", 0.3659, 0.6572, 0.6831], ["O", 0.2786, 0.4952, 0.6722], ["Si", 0.7146, 0.6066, 0.7856], ["O", 0.7129, 0.8605, 0.961], ["O", 0.2095, 0.433, 0.8439], ["O", 0.8124, 0.8945, 0.7228], ["O", 0.8743, 0.7052, 0.6239], ["O", 0.4075, 0.375, 0.859], ["Si", 0.4552, 0.2564, 0.6391], ["O", 0.7679, 0.1441, 0.6233], ["O", 0.7824, 0.5265, 0.7688], ["Ti", 0.5047, 0.3138, 0.9416], ["O", 0.3563, 0.1857, 0.9607], ["Si", 0.4661, 0.2302, 0.7002], ["O", 0.0303, 0.5274, 0.8907], ["O", 0.7774, 0.761, 0.7716], ["O", 0.9891, 0.0217, 0.9618], ["O", 0.1043, 0.7746, 0.9203], ["O", 0.1429, 0.1657, 0.8472], ["Ti", 0.9338, 0.7642, 0.694], ["Si", 0.9426, 0.6167, 0.7565], ["Ti", 0.6455, 0.0995, 0.7063], ["O", 0.0202, 0.5263, 0.7523], ["O", 0.1721, 0.3584, 0.6246], ["O", 0.1681, 0.9011, 0.867], ["O", 0.0257, 0.4695, 0.9569], ["Si", 0.0387, 0.0547, 0.6598], ["O", 0.1661, 0.2159, 0.6697], ["Si", 0.3296, 0.5982, 0.8427], ["O", 0.4457, 0.4609, 0.9622], ["Ti", 0.0087, 0.6789, 0.6394], ["O", 0.0181, 0.0348, 0.6268], ["O", 0.6701, 0.6036, 0.8676], ["Ti", 0.5601, 0.3262, 0.8633], ["Ti", 0.3874, 0.5635, 0.9414], ["O", 0.5196, 0.955, 0.7269], ["O", 0.7711, 0.1966, 0.9648], ["O", 0.9662, 0.6837, 0.9692], ["O", 0.8505, 0.5568, 0.9186], ["Si", 0.2577, 0.3661, 0.6519], ["O", 0.2862, 0.2445, 0.752], ["O", 0.786, 0.0051, 0.7689], ["Ti", 0.5354, 0.0485, 0.8926], ["O", 0.3232, 0.7674, 0.6685], ["O", 0.4752, 0.1498, 0.8726], ["Si", 0.4447, 0.7982, 0.7406], ["O", 0.1646, 0.3882, 0.7229], ["O", 0.4867, 0.9568, 0.6259], ["Si", 0.8793, 0.5232, 0.8869], ["O", 0.6767, 0.8763, 0.6282], ["O", 0.5263, 0.7105, 0.674], ["O", 0.9971, 0.5308, 0.6236], ["O", 0.5466, 0.5214, 0.7814], ["O", 0.5325, 0.6489, 0.9179], ["O", 0.036, 0.9606, 0.8024], ["O", 0.4587, 0.1568, 0.7725], ["Si", 0.6243, 0.1091, 0.9487], ["O", 0.9985, 0.2688, 0.7735]]}, "structure_after_r2scan": {"lattice_angstrom": [[9.567, 5.524, 0.0], [-9.567, 5.524, 0.0], [0.0, 0.0, 47.845]], "sites_fractional": [["Ga", 0.9985, 0.498, 0.5859], ["Ga", 0.1721, 0.834, 0.5849], ["Ga", 0.0049, 0.0048, 0.589], ["Ga", 0.1695, 0.3351, 0.5874], ["Ga", 0.334, 0.664, 0.5833], ["Ga", 0.3322, 0.1668, 0.5844], ["Ga", 0.5086, 0.5102, 0.5872], ["Ga", 0.67, 0.837, 0.5868], ["Ga", 0.4999, 1.0, 0.5845], ["Ga", 0.6585, 0.3335, 0.5886], ["Ga", 0.8386, 0.6694, 0.586], ["Ga", 0.8291, 0.1664, 0.5872], ["N", 0.1658, 0.665, 0.5717], ["N", 0.3354, 0.9988, 0.5719], ["N", 0.1657, 0.168, 0.573], ["N", 0.3375, 0.4995, 0.5728], ["N", 0.5049, 0.8358, 0.5723], ["N", 0.4983, 0.3395, 0.5728], ["N", 0.6755, 0.6756, 0.5726], ["N", 0.8368, 0.0026, 0.5742], ["N", 0.6633, 0.1697, 0.5732], ["N", 0.8287, 0.4965, 0.5736], ["N", 0.0073, 0.8397, 0.5736], ["N", 0.9987, 0.3308, 0.5741], ["Ga", 0.166, 0.6663, 0.5315], ["Ga", 0.3336, 0.9996, 0.5314], ["Ga", 0.1657, 0.1666, 0.5325], ["Ga", 0.3341, 0.4987, 0.5322], ["Ga", 0.5015, 0.834, 0.5317], ["Ga", 0.5005, 0.335, 0.5324], ["Ga", 0.6678, 0.668, 0.5321], ["Ga", 0.8343, 0.0003, 0.533], ["Ga", 0.6665, 0.168, 0.5324], ["Ga", 0.8319, 0.499, 0.5327], ["Ga", 0.001, 0.835, 0.5326], ["Ga", 0.9999, 0.3327, 0.5328], ["N", 0.0, 0.5, 0.5188], ["N", 0.1667, 0.8333, 0.5188], ["N", 0.0, 0.0, 0.5188], ["N", 0.1667, 0.3333, 0.5188], ["N", 0.3333, 0.6667, 0.5188], ["N", 0.3333, 0.1667, 0.5188], ["N", 0.5, 0.5, 0.5188], ["N", 0.6667, 0.8333, 0.5188], ["N", 0.5, 0.0, 0.5188], ["N", 0.6667, 0.3333, 0.5188], ["N", 0.8333, 0.6667, 0.5188], ["N", 0.8333, 0.1667, 0.5188], ["Ga", 0.0, 0.5, 0.4779], ["Ga", 0.1667, 0.8333, 0.4779], ["Ga", 0.0, 0.0, 0.4779], ["Ga", 0.1667, 0.3333, 0.4779], ["Ga", 0.3333, 0.6667, 0.4779], ["Ga", 0.3333, 0.1667, 0.4779], ["Ga", 0.5, 0.5, 0.4779], ["Ga", 0.6667, 0.8333, 0.4779], ["Ga", 0.5, 0.0, 0.4779], ["Ga", 0.6667, 0.3333, 0.4779], ["Ga", 0.8333, 0.6667, 0.4779], ["Ga", 0.8333, 0.1667, 0.4779], ["N", 0.1667, 0.6667, 0.4645], ["N", 0.3333, 1.0, 0.4645], ["N", 0.1667, 0.1667, 0.4645], ["N", 0.3333, 0.5, 0.4645], ["N", 0.5, 0.8333, 0.4645], ["N", 0.5, 0.3333, 0.4645], ["N", 0.6667, 0.6667, 0.4645], ["N", 0.8333, 1.0, 0.4645], ["N", 0.6667, 0.1667, 0.4645], ["N", 0.8333, 0.5, 0.4645], ["N", 0.0, 0.8333, 0.4645], ["N", 1.0, 0.3333, 0.4645], ["Ga", 0.1667, 0.6667, 0.4236], ["Ga", 0.3333, 1.0, 0.4236], ["Ga", 0.1667, 0.1667, 0.4236], ["Ga", 0.3333, 0.5, 0.4236], ["Ga", 0.5, 0.8333, 0.4236], ["Ga", 0.5, 0.3333, 0.4236], ["Ga", 0.6667, 0.6667, 0.4236], ["Ga", 0.8333, 1.0, 0.4236], ["Ga", 0.6667, 0.1667, 0.4236], ["Ga", 0.8333, 0.5, 0.4236], ["Ga", 0.0, 0.8333, 0.4236], ["Ga", 1.0, 0.3333, 0.4236], ["N", 0.0, 0.5, 0.4102], ["N", 0.1667, 0.8333, 0.4102], ["N", 0.0, 0.0, 0.4102], ["N", 0.1667, 0.3333, 0.4102], ["N", 0.3333, 0.6667, 0.4102], ["N", 0.3333, 0.1667, 0.4102], ["N", 0.5, 0.5, 0.4102], ["N", 0.6667, 0.8333, 0.4102], ["N", 0.5, 0.0, 0.4102], ["N", 0.6667, 0.3333, 0.4102], ["N", 0.8333, 0.6667, 0.4102], ["N", 0.8333, 0.1667, 0.4102], ["Ga", 0.0, 0.5, 0.3693], ["Ga", 0.1667, 0.8333, 0.3693], ["Ga", 0.0, 0.0, 0.3693], ["Ga", 0.1667, 0.3333, 0.3693], ["Ga", 0.3333, 0.6667, 0.3693], ["Ga", 0.3333, 0.1667, 0.3693], ["Ga", 0.5, 0.5, 0.3693], ["Ga", 0.6667, 0.8333, 0.3693], ["Ga", 0.5, 0.0, 0.3693], ["Ga", 0.6667, 0.3333, 0.3693], ["Ga", 0.8333, 0.6667, 0.3693], ["Ga", 0.8333, 0.1667, 0.3693], ["N", 0.1667, 0.6667, 0.3559], ["N", 0.3333, 1.0, 0.3559], ["N", 0.1667, 0.1667, 0.3559], ["N", 0.3333, 0.5, 0.3559], ["N", 0.5, 0.8333, 0.3559], ["N", 0.5, 0.3333, 0.3559], ["N", 0.6667, 0.6667, 0.3559], ["N", 0.8333, 1.0, 0.3559], ["N", 0.6667, 0.1667, 0.3559], ["N", 0.8333, 0.5, 0.3559], ["N", 0.0, 0.8333, 0.3559], ["N", 1.0, 0.3333, 0.3559], ["H", 0.3333, 1.0, 0.3346], ["H", 0.1667, 0.1667, 0.3346], ["H", 0.3333, 0.5, 0.3346], ["H", 0.5, 0.8333, 0.3346], ["H", 0.6667, 0.6667, 0.3346], ["H", 0.6667, 0.1667, 0.3346], ["H", 0.8333, 0.5, 0.3346], ["H", 0.0, 0.8333, 0.3346], ["H", 1.0, 0.3333, 0.3346], ["Ga", 0.0021, 0.4994, 0.9939], ["Ga", 0.1518, 0.822, 0.001], ["Ga", 0.9962, 0.0045, 0.9993], ["Ga", 0.1654, 0.3333, 0.006], ["Ga", 0.3376, 0.6695, 0.0007], ["Ga", 0.3353, 0.1649, 0.9984], ["Ga", 0.498, 0.4923, 0.9998], ["Ga", 0.6719, 0.8346, 0.9982], ["Ga", 0.4952, 0.9953, 0.0034], ["Ga", 0.6647, 0.3341, 0.0014], ["Ga", 0.8454, 0.6642, 0.9991], ["Ga", 0.8228, 0.1663, 0.0003], ["N", 0.1653, 0.6626, 0.012], ["N", 0.3218, 0.9916, 0.0128], ["N", 0.1681, 0.1664, 0.0126], ["N", 0.3337, 0.4998, 0.0142], ["N", 0.5052, 0.831, 0.0142], ["N", 0.4957, 0.3293, 0.0148], ["N", 0.6708, 0.6621, 0.0108], ["N", 0.8315, 0.0042, 0.0137], ["N", 0.6593, 0.167, 0.0157], ["N", 0.8393, 0.497, 0.0128], ["N", 0.9967, 0.8383, 0.014], ["N", 0.9966, 0.332, 0.0125], ["Ga", 0.1657, 0.6651, 0.0535], ["Ga", 0.3313, 0.9992, 0.054], ["Ga", 0.1671, 0.1651, 0.0542], ["Ga", 0.3349, 0.5011, 0.0549], ["Ga", 0.5017, 0.833, 0.0544], ["Ga", 0.4995, 0.3327, 0.0545], ["Ga", 0.6678, 0.6663, 0.0529], ["Ga", 0.8326, 0.0006, 0.0539], ["Ga", 0.666, 0.1673, 0.0552], ["Ga", 0.8347, 0.4996, 0.0536], ["Ga", 0.9992, 0.8341, 0.0545], ["Ga", 0.9976, 0.3336, 0.0539], ["N", 0.0, 0.5, 0.0677], ["N", 0.1667, 0.8333, 0.0677], ["N", 0.0, 0.0, 0.0677], ["N", 0.1667, 0.3333, 0.0677], ["N", 0.3333, 0.6667, 0.0677], ["N", 0.3333, 0.1667, 0.0677], ["N", 0.5, 0.5, 0.0677], ["N", 0.6667, 0.8333, 0.0677], ["N", 0.5, 0.0, 0.0677], ["N", 0.6667, 0.3333, 0.0677], ["N", 0.8333, 0.6667, 0.0677], ["N", 0.8333, 0.1667, 0.0677], ["Ga", 0.0, 0.5, 0.1086], ["Ga", 0.1667, 0.8333, 0.1086], ["Ga", 0.0, 0.0, 0.1086], ["Ga", 0.1667, 0.3333, 0.1086], ["Ga", 0.3333, 0.6667, 0.1086], ["Ga", 0.3333, 0.1667, 0.1086], ["Ga", 0.5, 0.5, 0.1086], ["Ga", 0.6667, 0.8333, 0.1086], ["Ga", 0.5, 0.0, 0.1086], ["Ga", 0.6667, 0.3333, 0.1086], ["Ga", 0.8333, 0.6667, 0.1086], ["Ga", 0.8333, 0.1667, 0.1086], ["N", 0.1667, 0.6667, 0.1219], ["N", 0.3333, 1.0, 0.1219], ["N", 0.1667, 0.1667, 0.1219], ["N", 0.3333, 0.5, 0.1219], ["N", 0.5, 0.8333, 0.1219], ["N", 0.5, 0.3333, 0.1219], ["N", 0.6667, 0.6667, 0.1219], ["N", 0.8333, 1.0, 0.1219], ["N", 0.6667, 0.1667, 0.1219], ["N", 0.8333, 0.5, 0.1219], ["N", 0.0, 0.8333, 0.1219], ["N", 1.0, 0.3333, 0.1219], ["Ga", 0.1667, 0.6667, 0.1629], ["Ga", 0.3333, 1.0, 0.1629], ["Ga", 0.1667, 0.1667, 0.1629], ["Ga", 0.3333, 0.5, 0.1629], ["Ga", 0.5, 0.8333, 0.1629], ["Ga", 0.5, 0.3333, 0.1629], ["Ga", 0.6667, 0.6667, 0.1629], ["Ga", 0.8333, 1.0, 0.1629], ["Ga", 0.6667, 0.1667, 0.1629], ["Ga", 0.8333, 0.5, 0.1629], ["Ga", 0.0, 0.8333, 0.1629], ["Ga", 1.0, 0.3333, 0.1629], ["N", 0.0, 0.5, 0.1762], ["N", 0.1667, 0.8333, 0.1762], ["N", 0.0, 0.0, 0.1762], ["N", 0.1667, 0.3333, 0.1762], ["N", 0.3333, 0.6667, 0.1762], ["N", 0.3333, 0.1667, 0.1762], ["N", 0.5, 0.5, 0.1762], ["N", 0.6667, 0.8333, 0.1762], ["N", 0.5, 0.0, 0.1762], ["N", 0.6667, 0.3333, 0.1762], ["N", 0.8333, 0.6667, 0.1762], ["N", 0.8333, 0.1667, 0.1762], ["Ga", 0.0, 0.5, 0.2171], ["Ga", 0.1667, 0.8333, 0.2171], ["Ga", 0.0, 0.0, 0.2171], ["Ga", 0.1667, 0.3333, 0.2171], ["Ga", 0.3333, 0.6667, 0.2171], ["Ga", 0.3333, 0.1667, 0.2171], ["Ga", 0.5, 0.5, 0.2171], ["Ga", 0.6667, 0.8333, 0.2171], ["Ga", 0.5, 0.0, 0.2171], ["Ga", 0.6667, 0.3333, 0.2171], ["Ga", 0.8333, 0.6667, 0.2171], ["Ga", 0.8333, 0.1667, 0.2171], ["N", 0.1667, 0.6667, 0.2305], ["N", 0.3333, 1.0, 0.2305], ["N", 0.1667, 0.1667, 0.2305], ["N", 0.3333, 0.5, 0.2305], ["N", 0.5, 0.8333, 0.2305], ["N", 0.5, 0.3333, 0.2305], ["N", 0.6667, 0.6667, 0.2305], ["N", 0.8333, 1.0, 0.2305], ["N", 0.6667, 0.1667, 0.2305], ["N", 0.8333, 0.5, 0.2305], ["N", 0.0, 0.8333, 0.2305], ["N", 1.0, 0.3333, 0.2305], ["H", 0.3333, 1.0, 0.2518], ["H", 0.1667, 0.1667, 0.2518], ["H", 0.3333, 0.5, 0.2518], ["H", 0.5, 0.8333, 0.2518], ["H", 0.6667, 0.6667, 0.2518], ["H", 0.6667, 0.1667, 0.2518], ["H", 0.8333, 0.5, 0.2518], ["H", 0.0, 0.8333, 0.2518], ["H", 1.0, 0.3333, 0.2518], ["O", 0.3465, 0.6767, 0.6208], ["O", 0.8953, 0.0853, 0.8183], ["O", 0.4042, 0.3654, 0.6477], ["Si", 0.8941, 0.0366, 0.7095], ["O", 0.5765, 0.2806, 0.8273], ["O", 0.893, 0.0209, 0.6755], ["O", 0.6163, 0.2373, 0.7103], ["O", 0.0075, 0.7077, 0.781], ["Ti", 0.1955, 0.7902, 0.8814], ["O", 0.3532, 0.0847, 0.7207], ["O", 0.6539, 0.3782, 0.9649], ["O", 0.1917, 0.9492, 0.7603], ["Si", 0.851, 0.1318, 0.7896], ["O", 0.3059, 0.3518, 0.8104], ["Ti", 0.0992, 0.4141, 0.7556], ["O", 0.3591, 0.7852, 0.7697], ["O", 0.2017, 0.8126, 0.6251], ["O", 0.8746, 0.7738, 0.9349], ["O", 0.5013, 0.9716, 0.8169], ["O", 0.5724, 0.1755, 0.9262], ["O", 0.7441, 0.1908, 0.7941], ["O", 0.7709, 0.6217, 0.8195], ["O", 0.332, 0.1337, 0.6212], ["O", 0.5626, 0.7546, 0.7506], ["O", 0.7442, 0.378, 0.8765], ["Ti", 0.5224, 0.5441, 0.8875], ["O", 0.9802, 0.6341, 0.6765], ["Si", 0.7969, 0.0724, 0.9043], ["O", 0.7084, 0.0599, 0.8762], ["O", 0.633, 0.016, 0.6718], ["O", 0.3611, 0.6661, 0.9634], ["Si", 0.3813, 0.5005, 0.7944], ["O", 0.4963, 0.9935, 0.9662], ["O", 0.6542, 0.0107, 0.9243], ["O", 0.3892, 0.8783, 0.8928], ["O", 0.052, 0.9138, 0.6748], ["O", 0.6058, 0.3209, 0.6254], ["Ti", 0.223, 0.2518, 0.7202], ["Si", 0.3365, 0.7986, 0.6362], ["O", 0.387, 0.6266, 0.8153], ["Si", 0.8239, 0.684, 0.8507], ["O", 0.9333, 0.6399, 0.865], ["O", 0.4433, 0.6357, 0.8691], ["Si", 0.6514, 0.0001, 0.6392], ["O", 0.2602, 0.7048, 0.8465], ["O", 0.8857, 0.8502, 0.8517], ["O", 0.7637, 0.6918, 0.6755], ["Ti", 0.0492, 0.4061, 0.9228], ["O", 0.8211, 0.13, 0.7166], ["Si", 0.3238, 0.1002, 0.7536], ["O", 0.8543, 0.9692, 0.9123], ["O", 0.228, 0.4393, 0.9217], ["Ti", 0.6425, 0.7013, 0.651], ["O", 0.4518, 0.172, 0.6689], ["Si", 0.2662, 0.3221, 0.8434], ["O", 0.9173, 0.2291, 0.9122], ["O", 0.516, 0.3855, 0.9061], ["Ti", 0.3519, 0.8086, 0.8084], ["Si", 0.8568, 0.9051, 0.9431], ["O", 0.3445, 0.6705, 0.7173], ["O", 0.0506, 0.0916, 0.7204], ["Ti", 0.9968, 0.0129, 0.8329], ["O", 0.2769, 0.4966, 0.7705], ["Si", 0.966, 0.6977, 0.935], ["O", 0.4087, 0.3269, 0.7055], ["Si", 0.1148, 0.8673, 0.7883], ["O", 0.2278, 0.8646, 0.8091], ["Si", 0.7294, 0.8474, 0.7549], ["O", 0.5729, 0.5866, 0.6228], ["O", 0.9218, 0.6817, 0.7288], ["Ti", 0.569, 0.1521, 0.8033], ["Si", 0.3558, 0.6439, 0.684], ["O", 0.2688, 0.4815, 0.6734], ["Si", 0.7079, 0.603, 0.7882], ["O", 0.7152, 0.8505, 0.9613], ["O", 0.2095, 0.4307, 0.851], ["O", 0.8028, 0.8818, 0.724], ["O", 0.8839, 0.6923, 0.6234], ["O", 0.4139, 0.3727, 0.8598], ["Si", 0.4537, 0.2513, 0.6403], ["O", 0.7659, 0.1353, 0.6236], ["O", 0.7608, 0.5147, 0.7694], ["Ti", 0.5097, 0.305, 0.9415], ["O", 0.3607, 0.1782, 0.9606], ["Si", 0.4628, 0.2161, 0.7014], ["O", 0.0266, 0.5001, 0.8922], ["O", 0.7741, 0.7575, 0.7742], ["O", 0.9902, 0.0161, 0.9616], ["O", 0.1091, 0.7667, 0.9177], ["O", 0.1478, 0.1634, 0.849], ["Ti", 0.9269, 0.7451, 0.6932], ["Si", 0.9209, 0.5968, 0.7564], ["Ti", 0.6458, 0.0888, 0.7069], ["O", 0.9944, 0.502, 0.7518], ["O", 0.1746, 0.3478, 0.6249], ["O", 0.1807, 0.9118, 0.8658], ["O", 0.0313, 0.4571, 0.9576], ["Si", 0.0346, 0.0384, 0.66], ["O", 0.1602, 0.2003, 0.6699], ["Si", 0.3192, 0.5972, 0.8479], ["O", 0.4475, 0.4525, 0.9625], ["Ti", 0.0125, 0.6643, 0.6397], ["O", 0.0116, 0.0204, 0.627], ["O", 0.6858, 0.6001, 0.87], ["Ti", 0.5618, 0.3166, 0.8648], ["Ti", 0.3889, 0.554, 0.9417], ["O", 0.5192, 0.9422, 0.727], ["O", 0.7746, 0.1872, 0.9647], ["O", 0.9883, 0.6865, 0.9696], ["O", 0.858, 0.5489, 0.9196], ["Si", 0.2532, 0.3532, 0.6531], ["O", 0.2773, 0.2194, 0.7542], ["O", 0.774, 0.9946, 0.7698], ["Ti", 0.5409, 0.04, 0.8927], ["O", 0.314, 0.7536, 0.6687], ["O", 0.4764, 0.1408, 0.8738], ["Si", 0.4401, 0.7863, 0.7413], ["O", 0.1492, 0.3645, 0.7238], ["O", 0.4847, 0.9505, 0.6267], ["Si", 0.8852, 0.5107, 0.8881], ["O", 0.6714, 0.8664, 0.6285], ["O", 0.5166, 0.6981, 0.6751], ["O", 0.0028, 0.5172, 0.6238], ["O", 0.5388, 0.5347, 0.7876], ["O", 0.5364, 0.6403, 0.9186], ["O", 0.0479, 0.9511, 0.8033], ["O", 0.4555, 0.1377, 0.7739], ["Si", 0.6287, 0.0997, 0.9486], ["O", 0.9912, 0.2559, 0.7747]]}, "definitions": "The barrier for holes is the channel's valence edge less the insulator's, and that for electrons is the insulator's conduction edge less the channel's. By our own rule, the glass's valence edge passes over one filled level for every 20 anions, which in oxides usually puts it 0.2 to 0.7 eV under the highest, and with nitrogen can put it further. Its conduction edge passes over up to as many empty levels that are spread over fewer than ten atoms.", "run_times": ["r²SCAN and HSE06 on the channel's crystal (4 atoms): 11 s on 16 vCPUs (Intel Xeon).", "melt, quench and vibrations of the glass with PET-MAD, 6 runs (111 atoms): 844 to 1,694 s each on 4 vCPUs (AMD EPYC, Intel Xeon).", "r²SCAN relaxation of the glass in the DFT code, 6 runs (111 atoms): 128 to 650 s each on 16 vCPUs (AMD EPYC).", "levels of the glass in the DFT code, once with HSE06 and twice with dielectric-dependent PBE0, 6 runs (111 atoms): 292 to 588 s each on 16 vCPUs (AMD EPYC, Intel Xeon).", "melt and quench of the insulator on the channel with PET-MAD, 10 runs (297 atoms): 1,269 to 1,766 s each on 16 vCPUs (AMD EPYC).", "r²SCAN relaxation of the stack in the DFT code, 10 runs (387 atoms): 393 to 1,180 s each on 16 vCPUs (AMD EPYC, Intel Xeon)."]}